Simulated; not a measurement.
{"formula": "Ba2Bi", "space_group": "I4/mmm", "property": "optical response and colour of a metal", "method": {"name": "r²SCAN+rVV10", "program": "dft", "known_error": "In our tests on 21 metals, its reflectance near 633 nm missed the measured one by 4 percentage points in the median, but by 19 to 28 in copper, TiN and AuAl₂, and in an earlier test by 38 in VN."}, "notes": ["The spectrum is that of independent particles, without local fields or spin–orbit coupling. The free electrons' damping isn't calculated, but taken as 0.1 eV. The transitions between bands are smeared by 0.1 eV, and their lifetimes, which would smooth peaks and dips, are left out.", "A reflectance is a flat surface's at normal incidence, and the colour is that of its mirror reflection in daylight. They and ε are means over polarisations. The film is free-standing and has that mean ε, and the sunlight is AM1.5G. The sphere is far smaller than the wavelength, and a value for a range is a mean over photon energy.", "The lowest plasmon is taken as the first energy at which ε₁ rises through zero with an ε₂ under 2, or under 5 if that zero is sharp. The strongest peak of energy loss can lie far higher. Over 8 eV ε₁ often grazes zero, so the plasmon can be many eV wide, and another zero could have counted. Its energy hasn't been tested against measurement."], "structure": {"cell": {"a": 5.265, "c": 19.186}, "sites": [["Ba", "4c", 0, 0.5, 0], ["Ba", "4e", 0, 0, 0.1796], ["Bi", "4e", 0, 0, 0.3656]], "relaxed_in": "r²SCAN+rVV10", "starting_structure": "a calculated one from the Materials Project"}, "values": {"unscreened_plasma_energy_of_free_electrons_eV": 1.91, "least_unscreened_plasma_energy_over_polarisations_eV": 0.53, "polarisation_of_plasmon_and_onset": "across c", "lowest_plasmon_eV": 8.97, "interband_onset_eV": null, "reflectance_percent": {"450 nm": 38, "550 nm": 40, "633 nm": 37, "650 nm": 36}, "permittivity_at_633_nm": {"ε1": 12, "ε2": 9.0}, "interband_ε2": {"0.5 eV": 2.7, "0.75 eV": 5.2, "1 eV": 4.5, "1.25 eV": 4.6, "1.5 eV": 5.0, "2 eV": 9.5, "3 eV": 9.3, "5 eV": 6.3}, "colour_CIELAB": {"L*": 69, "a*": -2, "b*": 1, "C*": 3}, "sunlight_absorbed_by_an_opaque_piece_percent": 66, "daylight_through_a_10_nm_film_percent": 35, "width_of_hyperbolic_range_eV": 0.22, "absorption_of_a_small_sphere_in_water_um2_per_um3": {"400 to 700 nm": 13, "700 to 1350 nm": 4.2}, "mean_interband_ε2_from_800_to_2500_nm": 4.6}, "ground_state": {"method": "r²SCAN+rVV10", "program": "dft", "energy_above_hull_meV_per_atom": 20, "magnetic_order": "none"}, "notes_on_the_results": {"notes": ["The free electrons' plasma energy is 1.91 eV (2.3 across c and 0.5 along c). The plasmon is given for light polarised across c, where the crystal conducts best. That polarisation's ε₁ first rises through zero at 0.65 eV, but with an ε₂ of 6.0 that is too damped to count as a plasmon. The lowest zero that is sharp, or has little loss, is the plasmon at 8.97 eV.", "Up to 8 eV, the mean ε₂ of the transitions between bands has local peaks of 5.9 at 0.8 eV and 12 at 2.3 eV. For light polarised across c, the ε₂ of the transitions between bands is already over 1 at 0.3 eV, the lowest energy that is looked at, so no onset is given. A clear window, in which it stays under 1 just above the plasmon, is looked for only where the plasmon lies under 5 eV.", "At 633 nm, depending on the polarisation, it reflects 34% across c and 42% along c, a contrast of 7 points by the unrounded values.", "Between 0.5 and 5 eV, a small sphere of it in water absorbs with its most prominent peak at 0.59 eV, where its cross-section for each volume is 7.1 μm² per μm³ and ε is −2.5 + 6.0i for the polarisation that absorbs most. By 5 eV that cross-section has risen further, to 85. The sphere's plasmon needs ε₁ near −3.5 and a small ε₂.", "From 0.3 eV, the lowest energy that is looked at, to 0.52 eV the crystal is hyperbolic: ε₁ is negative for one polarisation and positive for another, and in both larger in size than ε₂. The loss matters least at 0.32 eV, where ε is −39 + 16i across c and 13 + 2.8i along c. Its upper end is set by the negative ε₁, and just beyond it ε is −6.2 + 6.4i across c."]}, "run_times": {"this_property": ["r²SCAN+rVV10 single point with independent-particle optics (6 atoms, 243 k-points, 90 empty bands): 50 min on 4 vCPUs (Intel Xeon)."]}}